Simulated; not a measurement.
{"formula": "BaCaSnSb2", "space_group": "Cmc2_1", "property": "refractive index and optical absorption", "method": {"name": "r²SCAN with spin–orbit coupling, by independent particles, with the shift that would give HSE06's gap without the coupling, and without excitons, local fields or phonons", "program": "dft"}, "notes": ["Optical spectrum by independent particles, in the DFT code with r²SCAN and spin–orbit coupling, on the structure that r²SCAN+rVV10 relaxed, without excitons, local fields or phonons. Each transition is smeared by 0.1 eV, which limits how well an onset is placed.", "The remaining notes are on the crystal's structure and ground state.", "The ground state's two gaps alone don't show whether spin–orbit coupling has inverted the bands.", "With spin–orbit coupling a gap in r²SCAN+rVV10 is usually too narrow, unless the bands are inverted, so it needn't be nearer the real one than the gap without."], "caution": "Some of these results are doubtful; see the notes after them.", "structure": {"cell": {"a": 4.923, "b": 20.054, "c": 7.078}, "sites": [["Ba", "4a", 0, 0.2084, 0], ["Ca", "4a", 0, 0.4261, 0.107], ["Sn", "4a", 0, 0.0443, 0.2737], ["Sb", "4a", 0, 0.1671, 0.5112], ["Sb", "4a", 0, 0.4176, 0.5556]], "relaxed_in": "r²SCAN+rVV10", "starting_structure": "a calculated one from the Open Quantum Materials Database"}, "values": {"refractive_index_at_589_nm": null, "onset_of_direct_absorption_at_1_per_μm_eV": null}, "ground_state": {"method": "r²SCAN+rVV10", "program": "dft", "energy_above_hull_meV_per_atom": 62, "magnetic_order": "none"}, "notes_on_the_results": {"notes": ["Since the unshifted direct gap with the coupling is so narrow, none of the figures in these notes is given as a value.", "Every transition is moved up by 0.06 eV, which without the coupling would make the least direct gap 0.33 eV, as in HSE06. The coupling narrows r²SCAN's least direct gap by 0.16 eV, to 0.11 eV, which the shift makes 0.17 eV. It narrows r²SCAN's band gap by 0.16 eV, and the same change turns the 0.33 eV in HSE06 into 0.17 eV.", "Averaged over polarisations, absorption reaches 1 per μm (10⁴ cm⁻¹) at 0.20 eV, which is 0.02 eV above the band gap of 0.17 eV, and 10 per μm at 0.99 eV. At 589 nm (2.10 eV) it is 43 per μm.", "Some polarisation reaches 1 per μm at 0.17 eV, and at 0.52 eV all of them do, a spread of 0.34 eV. By axis, it is first reached at 0.17 eV along a, 0.52 eV along b and 0.24 eV along c.", "Up to 7 eV, the mean ε₂ has peaks of 13 at 1.2 eV and 16 at 2.6 eV.", "With the ions held, the mean permittivity is 25.63 in the static limit, for a long-wave index of 5.06 and a birefringence of 2.638. At 589 nm the mean refractive index is 3.84 (2.96 along a, 4.17 along b and 4.46 along c), with a birefringence of 1.506. That photon's energy lies above the direct gap, so the index there is the real part of a complex one, and can change fast with the wavelength. The mean index doesn't rise from 656 nm to 486, where it is 4.03 and 3.47, so it has no Abbe number.", "Sunlight (AM1.5G) offers 69.0 mA/cm² above the band gap of 0.17 eV, of which a film 500 nm thick on a mirror, with no reflection at its front, absorbs 68.8. With only the radiative loss of a perfect absorber with that gap, the film's efficiency would be 0.9%.", "Without the coupling, by the same functional and shift, absorption would reach 1 per μm at 0.33 eV, which is at its band gap of 0.33 eV; the spread between polarisations would be 0.18 eV; at 589 nm the absorption would be 41 per μm and the index 3.87; the film's efficiency would be 6.4%.", "The coupling could be strong enough here to have inverted the bands, which this crystal's symmetry wouldn't show. If it has, this isn't an ordinary insulator's spectrum. With the coupling the unshifted direct gap is under 0.15 eV. In this sum one k-point at so narrow a gap stands for its whole cell of the mesh, or is missed, so the absorption near the edge and the permittivity can be out several times over.", "The remaining notes are on the crystal's structure and ground state.", "In r²SCAN+rVV10, a gap as narrow as this crystal's is often half the real one, or less."], "on_the_method": {"known_error": "Our tests don't cover a spectrum that fails its checks."}}, "run_times": {"this_property": ["r²SCAN single point, 2 runs (10 atoms): 15 s (36 k-points) and 31 s (144 k-points) on 4 vCPUs (AMD EPYC).", "r²SCAN single point with band energies (10 atoms, 80 k-points, bands at 102 k-points): 21 s on 16 vCPUs (AMD EPYC).", "r²SCAN single point with band energies, 3 runs (10 atoms, 80 k-points): from 25 s (bands at 20 k-points) to 31 s (bands at 29 k-points) on 4 vCPUs (AMD EPYC), summing to 84 s.", "HSE06 single point with band energies, 5 runs (10 atoms, 48 k-points): from 45 s (bands at 2 k-points) to 83 s (bands at 11 k-points) on 16 vCPUs (AMD EPYC), summing to 5.5 min.", "r²SCAN+SOC single point with band energies (10 atoms, 48 k-points, with a search for the band edges over many further k-points): 41 s on 16 vCPUs (AMD EPYC).", "r²SCAN+SOC ground state and band symmetries (10 atoms, 144 k-points): 2.1 min on 16 vCPUs (AMD EPYC).", "r²SCAN+SOC single point with independent-particle optics (10 atoms, 72 k-points, 1,944-point k-mesh for the optics, 160 empty bands): 38 min on 32 vCPUs (AMD EPYC).", "r²SCAN single point with independent-particle optics (10 atoms, 72 k-points, 1,944-point k-mesh for the optics, 80 empty bands): 6.7 min on 16 vCPUs (AMD EPYC).", "r²SCAN single point with independent-particle optics (10 atoms, 135 k-points, 80 empty bands): 30 min on 4 vCPUs (AMD EPYC).", "Together these used 26 vCPU-hours."]}}